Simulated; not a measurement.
{"subject": "Diffusion of C along the coincidence interface of Ir(111) with O-terminated α-quartz SiO2(0001)", "series": ["Solutes and the host's own atoms diffusing along the coincidence interface of Ir(111) with O-terminated α-quartz SiO2(0001), in which the moving element changes", "Diffusion of C along interfaces of Ir (fcc), in which the liner or cap changes"], "method": "Plane-wave PAW r²SCAN, at a cutoff of 570 eV, with no spin–orbit coupling, zero-point energy, tunnelling or entropy. The periodic cell has 146 sites and one defect, 9.8 Å from its images. Its size is fixed, as are the atoms at its second interface, 12.7 Å away through the Ir and 11.2 Å on the other side. The perfect crystal's cell has 108 sites, and meshes that are about as dense. A learned potential proposed the defect's forms and the hops between them, some of several atoms at once, from 4.5 Å into the Ir, where heights are negative, to 1.0 Å beyond the interface. The guest wasn't tried on the sites of the SiO2 or inside that, where it may lie lower. An optimiser of ours then relaxed on r²SCAN's forces the forms that might be lowest, and the forms and saddles of the lowest routes, aiming at 0.03 eV/Å, on 6 k-points and with a Gaussian smearing of 0.25 eV. Those runs had no spin. For some lesser hop it found only a path that stays under the route's top, and no saddle. Hops in which atoms pass from site to site in a ring round the cell were left out. Each relaxed hop was traced from end to end, in steps that move no atom by more than about 1 Å, so a short one may have no points but its ends and its top. No frequencies were calculated. Each energy is a single point on 31 k-points, with a search for lower electronic states, extrapolated from a smearing of 0.15 eV. There the program solves a few k-points and interpolates to the rest, and the search's trials take a coarser mesh. The other methods are such single points on r²SCAN's deciding structures, on 31 k-points, scaled to their own volume of Ir: PBEsol (510 eV, lengths × 0.9959) and RPBE (510 eV, lengths × 1.011). Lengths, charges and moments are r²SCAN's. A route is a chain of hops that carries C on without end, at least partly along the named direction, and its migration barrier is its highest point over that defect's lowest form. Each activation energy counts from the lowest state in its own cell, so where the interface binds the mover it can have a higher one than the crystal and still carry more. An activation energy adds the cost of forming that defect from the lowest state of C in the same cell, with the host's atoms taken from or given to the perfect crystal. C was made to travel only as an interstitial.", "known_errors": "In random cases without a gap, a second search, twice as hard and on another potential, changed the easiest direction's value by 0.03 eV on average (2% of the mean value), and by over 0.1 eV in 4 of 32, and the other direction's by 0.02 eV on average (1% of the mean value), and by over 0.1 eV in 3 of 32. In tests, mostly of metals' grain boundaries, a new search in a cell of about twice the area changed the easiest direction's value by 0.15 eV on average (8% of the mean value), and by over 0.1 eV in 7 of 12, and the other direction's by 0.13 eV on average (6% of the mean value), and by over 0.1 eV in 3 of 11. One ordered boundary or interface at 0 K isn't a real one, which is more disordered and has many routes.", "lab_check": "This sort missed its lab check, of activation energies along wires' interfaces. Differences between liners or caps were off by 0.39 eV, or 128% of their measured size. Real liners and caps are often amorphous, and ours are crystals.", "clean_interface": {"method": "r²SCAN", "surface_cells_of_wire_and_partner": [13, 4], "angle_between_their_shortest_lattice_vectors_deg": 13.9, "wire_strain_percent": 0, "partner_principal_strains_percent": [-0.4, -0.4], "wire_thickness_A": 12.7, "partner_thickness_A": 11.1, "wire_atoms_in_a_full_layer": 13, "wire_atoms_added_at_the_interface": 0, "wires_outer_layers": [{"atoms": 13, "spacing_from_the_partners_first_layer_A": 1.86}], "pairs_across_the_interface": {"Ir-O": {"shortest_A": 1.94, "within_2.48_A": {"pairs_per_nm2": 14.4, "mean_A": 2.1}}, "Ir-Si": {"shortest_A": 3.01, "within_3.02_A": {"pairs_per_nm2": 1.2, "mean_A": 3.01}}}, "work_of_parting_one_layer_within_the_wire_J_m2": 5.17, "partner": "Every layer of it has distorted, by 0.25 to 0.74 Å.", "found_by": "learned potentials' searches over translations and the number of the wire's atoms, with the lowest forms relaxed in r²SCAN. The orientation and termination were chosen, and the interface was kept sharp."}, "doubts": ["Some of these results are doubtful; see the notes after them."], "in_the_perfect_crystal": [{"defect": "C on a site", "searched": {"PET-MAD": {"starts": 5, "forms": 1}, "r²SCAN": {"forms": 1}}, "forms": [{"form": "A", "C": {"neighbours_A": {"Ir": [1.99, 1.99, 1.99, 1.99, 2.05]}, "next_atom_beyond_those_A": 3.32, "Voronoi_volume_A3": 11.3, "from_the_nearest_Ir_site_A": 1.87, "Bader_charge_e": -0.59}, "over_the_lowest_form_eV": {"r²SCAN": 0.0}}], "lowest_form_over_the_lowest_state_of_C_here_eV": {"r²SCAN": 0.56, "PBEsol": 0.84, "RPBE": 0.58}}, {"defect": "C as an interstitial", "searched": {"PET-MAD": {"starts": 23, "forms": 2, "paths": 8}, "r²SCAN": {"forms": 2, "paths": 1}}, "forms": [{"form": "A", "C": {"neighbours_A": {"Ir": [2.03, 2.03, 2.03, 2.03, 2.03, 2.03]}, "next_atom_beyond_those_A": 3.37, "Voronoi_volume_A3": 8.4, "Bader_charge_e": -0.67}, "over_the_lowest_form_eV": {"r²SCAN": 0.0}}, {"form": "B", "C": {"neighbours_A": {"Ir": [1.9, 1.9, 1.9, 1.9]}, "next_atom_beyond_those_A": 3.2, "Voronoi_volume_A3": 10.2, "Bader_charge_e": -0.52}, "over_the_lowest_form_eV": {"r²SCAN": 0.63}}], "lowest_form_over_the_lowest_state_of_C_here_eV": {"r²SCAN": 0.0, "PBEsol": 0.0, "RPBE": 0.0}, "main_hops": [{"hop": 1, "between_forms": ["A", "B"], "atoms_that_move_A": [["C", 1.66]], "C_at_the_top": {"neighbours_A": {"Ir": [1.85, 1.85, 1.85]}, "next_atom_beyond_those_A": 2.44, "Voronoi_volume_A3": 9.5, "Bader_charge_e": -0.49}, "top_over_its_two_ends_eV": {"r²SCAN": [1.55, 0.92]}, "top_over_the_lowest_form_eV": {"r²SCAN": 1.55}}], "lowest_route_in_any_direction": {"hops_in_a_repeat": 2, "repeat_A": 2.72, "highest_hop": 1, "migration_barrier_eV": {"r²SCAN": 1.55, "PBEsol": 1.73, "RPBE": 1.49}}}], "at_the_interface": [{"defect": "C on a site", "searched": {"PET-MAD": {"starts": 42, "forms": 28}, "r²SCAN": {"forms": 1}}, "forms": [{"form": "A", "C": {"height_A": 0.27, "neighbours_A": {"O": [1.26]}, "next_atom_beyond_those_A": 1.92, "Voronoi_volume_A3": 11.9, "from_the_nearest_Ir_site_A": 1.92, "Bader_charge_e": 0.58}, "host_atoms_well_off_their_sites": 2, "over_the_lowest_form_eV": {"r²SCAN": 0.0}}], "lowest_form_over_the_lowest_state_of_C_here_eV": {"r²SCAN": 0.75, "PBEsol": 0.64, "RPBE": 0.56}}, {"defect": "C as an interstitial", "searched": {"PET-MAD": {"starts": 223, "forms": 170, "paths": 748}, "r²SCAN": {"forms": 47, "paths": 40, "further_tops_looked_at": 52}}, "forms": [{"form": "A", "C": {"height_A": 0.99, "neighbours_A": {"O": [1.29, 1.32]}, "next_atom_beyond_those_A": 1.91, "Voronoi_volume_A3": 9.9, "Bader_charge_e": 1.36}, "atoms_between_sites": ["C", "O", "O"], "host_atoms_well_off_their_sites": 1, "over_the_lowest_form_eV": {"r²SCAN": 0.0}}, {"form": "B", "C": {"height_A": 1.01, "neighbours_A": {"O": [1.3, 1.3]}, "next_atom_beyond_those_A": 1.91, "Voronoi_volume_A3": 9.8, "Bader_charge_e": 1.38}, "atoms_between_sites": ["C", "O", "O", "O", "O"], "host_atoms_well_off_their_sites": 3, "over_the_lowest_form_eV": {"r²SCAN": 0.04}}, {"form": "C", "C": {"height_A": 0.27, "neighbours_A": {"O": [1.3]}, "next_atom_beyond_those_A": 1.95, "Voronoi_volume_A3": 9.3, "Bader_charge_e": 0.41}, "atoms_between_sites": ["C", "O", "O", "O"], "host_atoms_well_off_their_sites": 3, "over_the_lowest_form_eV": {"r²SCAN": 0.31}}, {"form": "D", "C": {"height_A": 0.31, "neighbours_A": {"O": [1.29]}, "next_atom_beyond_those_A": 1.97, "Voronoi_volume_A3": 9.0, "Bader_charge_e": 0.45}, "antisites": ["C on O"], "atoms_between_sites": ["O"], "host_atoms_well_off_their_sites": 1, "over_the_lowest_form_eV": {"r²SCAN": 0.84}}, {"form": "E", "C": {"height_A": 0.29, "neighbours_A": {"O": [1.29]}, "next_atom_beyond_those_A": 1.97, "Voronoi_volume_A3": 9.5, "Bader_charge_e": 0.44}, "atoms_between_sites": ["C", "O", "O"], "host_atoms_well_off_their_sites": 2, "over_the_lowest_form_eV": {"r²SCAN": 1.12}}, {"form": "F", "C": {"height_A": 0.88, "neighbours_A": {"O": [1.2]}, "next_atom_beyond_those_A": 1.74, "Voronoi_volume_A3": 12.3, "Bader_charge_e": 0.9}, "antisites": ["C on O"], "atoms_between_sites": ["O", "O", "O", "O"], "host_atoms_well_off_their_sites": 4, "over_the_lowest_form_eV": {"r²SCAN": 1.33}}, {"form": "G", "C": {"height_A": 0.55, "neighbours_A": {"O": [1.26]}, "next_atom_beyond_those_A": 1.9, "Voronoi_volume_A3": 10.2, "Bader_charge_e": 0.6}, "atoms_between_sites": ["C", "O"], "host_atoms_well_off_their_sites": 1, "over_the_lowest_form_eV": {"r²SCAN": 1.51}}, {"form": "H", "C": {"height_A": 0.54, "neighbours_A": {"O": [1.26]}, "next_atom_beyond_those_A": 1.9, "Voronoi_volume_A3": 10.0, "Bader_charge_e": 0.61}, "atoms_between_sites": ["C", "O"], "host_atoms_well_off_their_sites": 1, "over_the_lowest_form_eV": {"r²SCAN": 1.57}}], "lowest_form_over_the_lowest_state_of_C_here_eV": {"r²SCAN": 0.0, "PBEsol": 0.0, "RPBE": 0.0}, "main_hops": [{"hop": 1, "between_forms": ["H", "E"], "atoms_that_move_A": [["C", 1.21], ["O", 1.21], ["O", 1.03]], "C_at_the_top": {"height_A": 0.69, "neighbours_A": {"O": [1.35, 1.4]}, "next_atom_beyond_those_A": 2.1, "Voronoi_volume_A3": 8.5, "Bader_charge_e": 0.96}, "top_over_its_two_ends_eV": {"r²SCAN": [0.12, 0.57]}, "top_over_the_lowest_form_eV": {"r²SCAN": 1.69}}, {"hop": 2, "between_forms": ["G", "E"], "atoms_that_move_A": [["C", 1.7], ["O", 1.11], ["O", 1.0]], "C_at_the_top": {"height_A": 0.46, "neighbours_A": {"O": [1.27]}, "next_atom_beyond_those_A": 1.88, "Voronoi_volume_A3": 10.4, "Bader_charge_e": 0.52}, "top_over_its_two_ends_eV": {"r²SCAN": [0.21, 0.6]}, "top_over_the_lowest_form_eV": {"r²SCAN": 1.72}}, {"hop": 3, "between_forms": ["H", "D"], "atoms_that_move_A": [["C", 3.17], ["O", 0.99]], "C_at_the_top": {"height_A": 0.85, "neighbours_A": {"O": [1.33, 1.33]}, "next_atom_beyond_those_A": 2.09, "Voronoi_volume_A3": 8.8, "Bader_charge_e": 1.17}, "top_over_its_two_ends_eV": {"r²SCAN": [0.35, 1.07]}, "top_over_the_lowest_form_eV": {"r²SCAN": 1.91}}, {"hop": 4, "between_forms": ["F", "C"], "atoms_that_move_A": [["C", 3.18], ["O", 1.11], ["O", 0.97], ["O", 0.94], ["O", 0.92]], "C_at_the_top": {"height_A": 0.79, "neighbours_A": {"O": [1.33, 1.33]}, "next_atom_beyond_those_A": 2.03, "Voronoi_volume_A3": 8.1, "Bader_charge_e": 1.2}, "top_over_its_two_ends_eV": {"r²SCAN": [0.75, 1.78]}, "top_over_the_lowest_form_eV": {"r²SCAN": 2.09}}], "lowest_route_along_[-101]": {"hops_in_a_repeat": 7, "repeat_A": {"[-101]": 9.51, "[1-21]": 2.35}, "highest_hop": 4, "migration_barrier_eV": {"r²SCAN": 2.09, "PBEsol": 1.79, "RPBE": 2.12}}, "lowest_route_along_[1-21]": {"hops_in_a_repeat": 7, "repeat_A": {"[-101]": 9.51, "[1-21]": 2.35}, "highest_hop": 4, "migration_barrier_eV": {"r²SCAN": 2.09, "PBEsol": 1.79, "RPBE": 2.12}}}], "result": {"in the perfect crystal": {"carried_in_r²SCAN_by": "C as an interstitial", "activation_energy_eV": {"r²SCAN": 1.55, "PBEsol": 1.73, "RPBE": 1.49}}, "along [-101]": {"carried_in_r²SCAN_by": "C as an interstitial", "activation_energy_eV": {"r²SCAN": 2.09, "PBEsol": 1.79, "RPBE": 2.12}}, "along [1-21]": {"carried_in_r²SCAN_by": "C as an interstitial", "activation_energy_eV": {"r²SCAN": 2.09, "PBEsol": 1.79, "RPBE": 2.12}}, "segregation_energy_eV_negative_if_bound": {"r²SCAN": -2.9, "PBEsol": -2.51, "RPBE": -2.72}, "easiest_top_over_the_lowest_state_in_the_perfect_crystal_eV": {"r²SCAN": -0.82, "PBEsol": -0.72, "RPBE": -0.6}, "easiest_direction_less_the_perfect_crystal_eV": {"r²SCAN": 0.54, "PBEsol": 0.06, "RPBE": 0.63}, "agreement": "The methods agree on the sign. In r²SCAN, PBEsol and RPBE the activation energy is higher along the interface. They span 0.57 eV, or 90% of the largest.", "with_the_segregation_energy_counted": {"about": "That difference plus the segregation energy is the change in the activation energy of the flux of C, while it's dilute and in equilibrium with the perfect crystal. A strongly bound one soon fills its sites, and then gains less.", "easiest_direction_less_the_perfect_crystal_eV": {"r²SCAN": -2.36, "PBEsol": -2.45, "RPBE": -2.09}, "agreement": "The methods agree on the sign. In r²SCAN, PBEsol and RPBE that flux has a lower activation energy along the interface. They span 0.36 eV, or 15% of the largest."}, "log10_rates": {"about": "The common logarithm of (kT/h) exp(−E/kT), per second, with that activation energy as E. The prefactor is assumed, and entropies and correlation are left out, so it may be off by a few powers of ten.", "at_100_C": {"easiest direction": {"r²SCAN": -15.3, "PBEsol": -11.3, "RPBE": -15.7, "spread": 4.4}, "perfect crystal": {"r²SCAN": -8.0, "PBEsol": -10.5, "RPBE": -7.2, "spread": 3.3}}, "at_400_C": {"easiest direction": {"r²SCAN": -2.5, "PBEsol": -0.3, "RPBE": -2.7, "spread": 2.4}, "perfect crystal": {"r²SCAN": 1.5, "PBEsol": 0.2, "RPBE": 2.0, "spread": 1.8}}}}, "structures": {"of": "C as an interstitial, at the interface, relaxed in r²SCAN", "cell_A": [[9.5154, 2.3545, 0.0], [-6.7967, 7.0634, 0.0], [0.8996, 0.0481, 23.8872]], "interface_at_z_A": 11.94, "symbols": "Ir Ir Ir Ir Ir Ir Ir Ir Ir Ir Ir Ir Ir Si Si Si Si O O O O O O O O Ir Ir Ir Ir Ir Ir Ir Ir Ir Ir Ir Ir Ir Ir Ir Ir Ir Ir Ir Ir Ir Ir Ir Ir Ir Ir Ir Ir Ir Ir Ir Ir Ir Ir Ir Ir Ir Ir Ir Ir Ir Ir Ir Ir Ir Ir Ir Ir Ir Ir Ir Ir Ir Ir Ir Ir Ir Ir Ir Ir Ir Ir Ir Ir Ir O O O O O O O O Si Si Si Si O O O O O O O O Si Si Si Si O O O O O O O O Si Si Si Si O O O O O O O O Si Si Si Si O O O O O O O O C", "lowest_form_A": [[-5.23, 6.78, 23.82], [-0.68, 2.0, 0.01], [-2.09, 4.31, 0.05], [-2.53, 6.75, 23.87], [1.99, 2.03, 0.01], [0.62, 4.4, 0.06], [-0.79, 6.67, 0.04], [4.71, 2.02, 0.02], [4.2, 4.46, 23.78], [2.86, 6.81, 23.87], [7.37, 2.01, 0.01], [6.94, 4.45, 23.86], [4.71, 6.74, 0.04], [6.92, 3.02, 21.11], [3.66, 5.94, 20.97], [1.98, 1.24, 21.06], [-1.11, 5.53, 21.12], [6.95, 1.86, 22.28], [3.87, 4.54, 21.79], [-5.1, 6.9, 21.82], [-1.07, 4.18, 21.99], [-1.36, 6.79, 22.16], [1.69, 2.42, 22.22], [2.85, 6.95, 21.95], [6.92, 4.42, 21.89], [-4.82, 5.97, 2.13], [0.62, 1.23, 2.19], [-0.74, 3.59, 2.19], [-2.12, 5.93, 2.2], [3.33, 1.25, 2.13], [2.0, 3.61, 2.18], [0.62, 5.97, 2.12], [-0.75, 8.31, 2.22], [4.68, 3.61, 2.11], [3.32, 5.96, 2.14], [1.99, 8.32, 2.11], [7.42, 3.61, 2.12], [6.04, 5.94, 2.17], [-3.48, 5.17, 4.38], [-4.84, 7.51, 4.37], [0.61, 2.8, 4.39], [-0.76, 5.16, 4.37], [-2.11, 7.52, 4.4], [3.32, 2.8, 4.36], [1.97, 5.16, 4.37], [0.6, 7.52, 4.37], [6.04, 2.8, 4.38], [4.68, 5.15, 4.37], [3.32, 7.5, 4.38], [8.76, 2.81, 4.36], [-2.12, 2.8, 4.36], [-2.13, 4.37, 6.6], [-3.48, 6.73, 6.61], [1.96, 2.02, 6.6], [0.6, 4.39, 6.58], [-0.76, 6.74, 6.6], [4.67, 2.03, 6.61], [3.31, 4.38, 6.61], [1.95, 6.73, 6.6], [7.39, 2.02, 6.59], [6.02, 4.38, 6.57], [4.67, 6.74, 6.57], [-6.2, 6.73, 6.58], [-0.77, 2.02, 6.6], [-0.78, 3.6, 8.75], [-2.14, 5.96, 8.83], [3.3, 1.23, 8.87], [1.96, 3.6, 8.83], [0.58, 5.96, 8.82], [-0.78, 8.28, 8.86], [4.66, 3.58, 8.79], [3.28, 5.94, 8.82], [1.92, 8.3, 8.79], [7.39, 3.59, 8.79], [6.02, 5.96, 8.78], [-4.86, 5.95, 8.78], [0.58, 1.24, 8.76], [0.57, 2.84, 10.91], [-0.79, 5.15, 10.92], [-2.12, 7.54, 11.04], [3.33, 2.83, 11.02], [1.95, 5.16, 11.01], [0.59, 7.52, 11.04], [6.05, 2.85, 10.94], [4.67, 5.16, 10.92], [3.3, 7.49, 10.91], [8.74, 2.81, 10.93], [-2.14, 2.83, 11.04], [-3.53, 5.17, 10.96], [1.88, 0.49, 10.95], [-2.1, 7.62, 13.0], [1.72, 5.03, 12.95], [0.26, 0.21, 12.7], [6.72, 5.45, 13.83], [0.68, 7.47, 13.02], [3.46, 2.88, 12.99], [5.48, 7.66, 12.88], [-0.71, 2.62, 13.42], [0.91, 6.1, 13.86], [4.43, 1.92, 13.86], [5.71, 6.76, 14.15], [-0.09, 1.17, 13.96], [5.78, 2.74, 14.28], [1.8, 6.43, 15.18], [1.26, 1.66, 14.61], [-2.97, 5.2, 15.26], [-0.47, 5.42, 14.41], [3.76, 1.49, 15.28], [4.38, 6.07, 14.71], [8.34, 2.89, 14.94], [6.82, 2.83, 15.52], [3.21, 5.99, 15.82], [2.26, 1.29, 15.81], [-1.41, 5.16, 15.69], [6.7, 1.51, 16.4], [3.14, 4.48, 16.39], [-4.86, 6.85, 16.25], [-1.17, 3.7, 16.33], [-1.22, 6.24, 16.84], [1.92, 2.26, 17.05], [3.53, 6.99, 17.03], [6.58, 4.11, 16.48], [-0.6, 7.55, 17.52], [2.47, 3.67, 17.61], [4.0, 8.44, 17.51], [7.41, 5.2, 17.35], [-1.78, 8.18, 18.41], [1.23, 4.51, 18.22], [2.73, 9.28, 18.04], [6.36, 6.11, 18.16], [0.7, 7.12, 18.38], [3.58, 3.33, 18.72], [-4.43, 5.97, 18.7], [-1.12, 2.18, 18.42], [1.25, 5.83, 19.17], [4.41, 2.17, 19.46], [-3.54, 4.79, 19.35], [9.18, 3.34, 19.13], [5.65, 2.89, 20.17], [2.79, 5.96, 19.61], [1.0, 1.55, 19.82], [-2.21, 5.48, 19.95], [0.35, 5.67, 20.48], [3.49, 1.4, 20.54], [5.15, 6.44, 20.54], [8.25, 2.7, 20.27], [7.61, 5.23, 12.93]], "top_of_the_easiest_route_A": [[-5.23, 6.78, 23.82], [-0.68, 2.0, 0.01], [-2.09, 4.31, 0.05], [-2.53, 6.75, 23.87], [1.99, 2.03, 0.01], [0.62, 4.4, 0.06], [-0.79, 6.67, 0.04], [4.71, 2.02, 0.02], [4.2, 4.46, 23.78], [2.86, 6.81, 23.87], [7.37, 2.01, 0.01], [6.94, 4.45, 23.86], [4.71, 6.74, 0.04], [6.92, 3.02, 21.11], [3.66, 5.94, 20.97], [1.98, 1.24, 21.06], [-1.11, 5.53, 21.12], [6.95, 1.86, 22.28], [3.87, 4.54, 21.79], [-5.1, 6.9, 21.82], [-1.07, 4.18, 21.99], [-1.36, 6.79, 22.16], [1.69, 2.42, 22.22], [2.85, 6.95, 21.95], [6.92, 4.42, 21.89], [-4.82, 5.97, 2.14], [0.62, 1.24, 2.19], [-0.74, 3.59, 2.2], [-2.11, 5.93, 2.21], [3.33, 1.26, 2.14], [2.0, 3.61, 2.18], [0.62, 5.97, 2.13], [-0.75, 8.31, 2.22], [4.68, 3.62, 2.12], [3.33, 5.96, 2.15], [1.98, 8.33, 2.11], [7.41, 3.61, 2.11], [6.04, 5.94, 2.18], [-3.48, 5.18, 4.38], [-4.84, 7.52, 4.37], [0.62, 2.81, 4.4], [-0.75, 5.16, 4.38], [-2.11, 7.52, 4.4], [3.32, 2.81, 4.36], [1.97, 5.17, 4.38], [0.61, 7.52, 4.36], [6.04, 2.8, 4.39], [4.67, 5.16, 4.39], [3.32, 7.51, 4.38], [8.76, 2.81, 4.36], [-2.11, 2.8, 4.37], [-2.12, 4.38, 6.61], [-3.48, 6.74, 6.61], [1.96, 2.03, 6.63], [0.6, 4.38, 6.6], [-0.76, 6.75, 6.6], [4.67, 2.04, 6.61], [3.32, 4.38, 6.62], [1.95, 6.73, 6.6], [7.39, 2.04, 6.6], [6.02, 4.39, 6.57], [4.67, 6.73, 6.6], [-6.2, 6.74, 6.58], [-0.78, 2.04, 6.6], [-0.77, 3.58, 8.82], [-2.12, 5.96, 8.77], [3.27, 1.25, 8.88], [1.94, 3.58, 8.9], [0.6, 5.95, 8.82], [-0.76, 8.3, 8.81], [4.65, 3.59, 8.82], [3.3, 5.92, 8.86], [1.93, 8.3, 8.78], [7.4, 3.6, 8.81], [6.03, 5.95, 8.76], [-4.88, 5.97, 8.75], [0.6, 1.25, 8.81], [0.51, 2.83, 11.03], [-0.8, 5.17, 10.93], [-2.1, 7.51, 10.98], [3.36, 2.85, 11.04], [1.95, 5.18, 11.01], [0.57, 7.52, 11.02], [6.06, 2.81, 10.94], [4.71, 5.22, 10.99], [3.3, 7.5, 10.91], [8.71, 2.79, 10.92], [-2.18, 2.87, 10.98], [-3.48, 5.2, 10.87], [1.98, 0.53, 11.23], [-2.68, 7.47, 13.48], [2.01, 5.24, 12.96], [0.32, 0.1, 12.62], [6.11, 5.52, 12.86], [0.54, 7.48, 13.03], [3.42, 2.93, 13.04], [5.4, 8.12, 13.21], [-0.06, 2.71, 12.97], [1.03, 6.18, 13.85], [4.29, 2.07, 14.04], [5.74, 6.63, 13.97], [0.03, 1.3, 13.74], [5.78, 2.65, 14.23], [1.87, 6.64, 15.17], [1.35, 1.32, 14.64], [-2.69, 4.78, 15.01], [-0.22, 5.29, 14.39], [3.73, 1.83, 15.53], [4.4, 6.17, 14.69], [8.29, 3.19, 14.63], [6.89, 2.96, 15.4], [3.24, 6.1, 15.82], [2.25, 1.33, 15.95], [-1.23, 5.11, 15.62], [6.85, 1.72, 16.41], [3.06, 4.6, 16.39], [-4.52, 6.89, 16.51], [-0.98, 3.82, 16.55], [-1.23, 6.46, 16.5], [1.72, 2.38, 17.04], [3.62, 7.07, 17.03], [6.63, 4.31, 16.28], [-0.56, 7.64, 17.38], [2.42, 3.72, 17.6], [4.08, 8.48, 17.6], [7.43, 5.28, 17.34], [-1.73, 8.2, 18.33], [1.21, 4.52, 18.31], [2.78, 9.36, 17.98], [6.33, 6.18, 18.11], [0.69, 7.09, 18.25], [3.6, 3.31, 18.62], [-4.51, 5.96, 18.9], [-1.26, 2.12, 18.45], [1.24, 5.89, 19.17], [4.42, 2.17, 19.4], [-3.54, 4.77, 19.39], [9.15, 3.34, 19.13], [5.64, 2.88, 20.17], [2.79, 6.02, 19.6], [0.95, 1.58, 19.86], [-2.19, 5.44, 19.95], [0.34, 5.78, 20.48], [3.47, 1.4, 20.46], [5.18, 6.36, 20.56], [8.24, 2.65, 20.25], [-3.63, 6.92, 12.74]]}, "notes_on_the_results": {"doubts": ["For C as an interstitial, at the interface: its route along [-101] passes a form with an atom on another element's site, and such routes weren't sought systematically.", "For C as an interstitial, at the interface: its route along [1-21] passes a form with an atom on another element's site, and such routes weren't sought systematically.", "For C as an interstitial, at the interface: its lowest form also has O of the clean cell over 0.7 Å from any site, as when the guest pushes an atom aside or takes its place, or the other material flexes. The relaxed hops of its routes don't pass that form, so its barriers assume equilibrium between the forms, and leaving it may take more."]}, "run_times": ["search for forms and paths on the learned potential PET-MAD, 57 runs (108 to 147 atoms): 2 to 4,394 s each on 8 vCPUs (AMD EPYC, AMD EPYC 9755, Intel Xeon).", "search for forms and paths on the learned potential PET-MAD, 4 runs (147 atoms): 60 to 5,670 s each on 16 vCPUs (AMD EPYC, AMD EPYC 9755, Intel Xeon).", "r²SCAN relaxations of forms, paths and saddles in the DFT code, 103 runs (146 to 147 atoms): 154 to 8,202 s each on 16 vCPUs (AMD EPYC, AMD EPYC 9755, Intel Xeon, Intel Xeon 6975P-C, Intel Xeon Platinum 8375C, Intel Xeon Platinum 8488C).", "r²SCAN single point, with a search for lower electronic states, in the DFT code, 13 runs (146 to 147 atoms): 50 to 62 s each on one H100.", "PBEsol stresses of the perfect crystal, for its lattice, in the DFT code (1 atoms): 5 s on 16 vCPUs (AMD EPYC).", "PBEsol single point, with a search for lower electronic states, in the DFT code (146 atoms): 687 s on 16 vCPUs (Intel Xeon Platinum 8488C).", "RPBE stresses of the perfect crystal, for its lattice, in the DFT code (1 atoms): 5 s on 16 vCPUs (AMD EPYC).", "RPBE single point, with a search for lower electronic states, in the DFT code (146 atoms): 591 s on 16 vCPUs (Intel Xeon 6975P-C).", "r²SCAN relaxations of forms, paths and saddles in the DFT code, 42 runs (147 atoms): 14 to 255 s each on one H100.", "force constants on the learned potential PET-MAD, from which DFT's optimiser starts, 26 runs (147 atoms): 43 to 84 s each on 8 vCPUs (AMD EPYC 9755).", "PBEsol single point, with a search for lower electronic states, in the DFT code, 6 runs (108 to 147 atoms): 24 to 40 s each on one H100.", "RPBE single point, with a search for lower electronic states, in the DFT code, 6 runs (108 to 147 atoms): 24 to 29 s each on one H100.", "r²SCAN single point, with a search for lower electronic states, in the DFT code, 2 runs (108 to 146 atoms): 48 to 49 s each on one H200.", "PBEsol single point, with a search for lower electronic states, in the DFT code, 2 runs (108 to 146 atoms): 22 s each on one H200.", "RPBE single point, with a search for lower electronic states, in the DFT code, 2 runs (108 to 146 atoms): 22 to 29 s each on one H200.", "r²SCAN relaxations of forms, paths and saddles in the DFT code, 4 runs (108 to 109 atoms): 224 to 365 s each on 8 vCPUs (AMD EPYC).", "r²SCAN single point, with a search for lower electronic states, in the DFT code, 4 runs (108 to 109 atoms): 472 to 705 s each on 16 vCPUs (AMD EPYC 9755, Intel Xeon 6975P-C)."]}